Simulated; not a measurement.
{"formula": "Os4Al13", "space_group": "C2/m", "property": "barrier to an atom's migration", "of": {"atom": "Al", "mechanism": "vacancy", "path": "the easiest"}, "method": {"name": "r²SCAN in a supercell, on paths from nudged elastic bands in the learned potential PET-MAD", "program": "The DFT code, with UPET 0.3.1 and ASE 3.30 for the paths", "known_error": "For vacancies in eight pure metals in our tests, plain r²SCAN missed measured barriers by 0.12 eV on average."}, "notes": ["The barrier is the least energy, above the lowest form of one isolated vacancy, at which the hops that were found join into an endless path. The energy to make the vacancy, its binding to other defects, and zero-point motion are left out.", "The supercell has 51 atoms and repeats every 7.8 Å, with the crystal's lattice held. The vacancy is neutral, since the crystal is a metal.", "The potential's own figures and the size corrections come from structures that the learned potential PET-MAD relaxed and DFT didn't. The potential was trained on r²SCAN.", "Only hops between Al's own sites were tried, though in an alloy a path through another element's may be lower.", "Each energy has its own size correction, for the strain between the defect and its periodic copies, which the potential finds in a cell of 306 atoms.", "An element's sites are numbered in the order in which the structure lists them.", "The search follows a limited number of forms and hops, and can miss a lower path.", "Fixed settings of the search for hops, unless a run says otherwise: BFGS relaxes the defect's forms to 0.015 eV/Å or for 150 steps, whichever comes first. Each hop is first relaxed halfway along, in up to 5 of the roomiest ways past the atoms in between. Only hops that may bear on a barrier, and a few more, get a band, by one of those ways. Another way gets one only if its middle lies below that band's top, so a lower way can be missed. A band starts with 5 to 9 images between its ends, and has springs of 1 eV/Å² and the improved tangent. FIRE moves it to 0.3 eV/Å or for 25 steps, and then, with its top image climbing and looser limits for the others, to 0.04 eV/Å or for 80 steps. A band that passes a resting place is split there. A top image that hasn't settled is then moved on its own, by BFGS. A hop is given up if its ends relax to other places, if over 0.12 eV/Å is left on its top image, or if an atom jumps over 2.2 Å between images. In a larger cell BFGS relaxes each form and saddle to 0.01 eV/Å or for 110 steps, with a saddle kept from moving along its unstable mode, or along its band if none is found. It counts as lost there if its fastest atom's distance to one of its 4 nearest neighbours changes by over 0.3 Å. Any band still running 120 minutes into the search is stopped, and so is any relaxation at 180 minutes.", "Fixed settings of the denser bands in PET-MAD: up to 12 hops that still have no saddle, and may decide the easiest path or the barrier that was asked for, get such bands from two starts, and keep the lower. Those have 7 to 35 images between their ends, whatever number the run has set, and springs of 5 eV/Å². FIRE moves them whole for up to 250 steps, and only then do their top images climb, by BFGS. They are given up 220 minutes into the search, and in this potential the search's other two limits on time are 180 minutes longer than usual.", "Fixed settings of DFT's correction of a hop: it takes up to 10 quasi-Newton steps, which start from the potential's force constants and move no atom over 0.2 Å. They end once the next is predicted to change the energy by under 0.02 eV, or 0.06 after the last that is allowed, and that change is added. A saddle whose first forces reach 0.15 eV/Å (rms) is also tested by a step off it, if any step is left.", "The values leave out spin–orbit coupling."], "structure": {"cell": {"a": 17.587, "b": 4.21, "c": 7.801, "beta": 115.99}, "sites": [["Os", "4i", 0.2054, 0, 0.7079], ["Os", "4i", 0.4906, 0, 0.1947], ["Al", "2a", 0, 0, 0], ["Al", "4i", 0.0869, 0, 0.7957], ["Al", "4i", 0.0885, 0, 0.3655], ["Al", "4i", 0.241, 0, 0.3831], ["Al", "4i", 0.2948, 0, 0.0829], ["Al", "4i", 0.3701, 0, 0.8414], ["Al", "4i", 0.4145, 0, 0.4321]], "relaxed_in": "r²SCAN", "starting_structure": "a calculated one from the Materials Project"}, "values": {"barrier_eV": 0.3, "path_crosses_the_crystal": "along b", "hops_calculated_in_DFT": [{"between": "Al7 and Al3", "length_Å": 2.65, "saddle_above_the_lowest_form_eV": 0.3}], "energy_above_the_lowest_form_eV": {"Al7": 0.0, "Al3": 0.24}, "neighbours_of_the_moving_atom": {"at_the_limiting_saddle": "2 Os at 2.43 Å and 9 Al at 2.81 to 3.21 Å", "nearest_other_atom_there": "Al at 3.32 Å", "nearest_Os_there_had_they_not_moved": "2.29 to 2.38 Å", "nearest_Os_when_it_is_on_its_lattice_site": "3 at 2.56 to 2.68 Å"}, "size_correction_in_the_barrier_eV": -0.01, "by_the_learned_potential_alone": {"barrier_eV": 0.32, "energies_along_the_limiting_hop_without_size_correction_eV": [0.0, 0.07, 0.2, 0.29, 0.32, 0.23, 0.18], "limiting_hop_bows_by_Å": 0.1}}, "ground_state": {"method": "r²SCAN", "program": "dft", "energy_above_hull_meV_per_atom": 0, "magnetic_order": "none"}, "notes_on_the_results": {"notes": ["As the potential relaxes it, without DFT, the vacancy is lowest at Al7. It is 0.16 eV higher at Al5, 0.21 eV higher at Al3, 0.46 eV higher at Al1 and 0.86 eV higher at Al2. A plain vacancy at Al4 or Al6 isn't stable.", "On the potential's vacancy and saddle, r²SCAN found forces of 0.13 eV/Å (rms). Relaxing them in r²SCAN moved atoms by up to 0.14 Å. That took 1 step for the vacancy and 2 steps for the saddle.", "Of 15 candidate hops, the potential has a finished band for 6. With no correction for the cell's size, it has the limiting hop's top at 0.32 eV. The lowest hops that this calculation left to the potential are one from Al7 to Al7, of 2.72 Å in the ac plane, with its top at 0.11 eV; one from Al7 to Al5, of 2.61 Å in the ac plane, at 0.28 eV; one from Al5 to Al5, of 2.61 Å, at 0.42 eV. Those with no finished band include one from Al7 to Al2, of 2.75 Å along ⟨021⟩, whose roughly relaxed middle lies at 1.17 eV.", "By the potential alone, on structures that it relaxed and with its size corrections, joining hops into one network in the (2 0 −1) plane takes 0.08 eV more than its own easiest path.", "Joining hops into one network in all three directions takes 0.76 eV, by a calculation that rests partly on structures which only the potential relaxed.", "In the supercell the potential has 0.32 eV for the saddle that limits its own easiest path, and on the same structures, with no atom moved, a second potential, PET-OMat, has 0.24 eV."]}, "run_times": {"this_property": ["The learned potential PET-MAD, relaxations and nudged elastic bands for a vacancy's hops, then single points of the smaller cell in PET-OMat (50 atoms, at least 6 paths, minima and saddles relaxed again with 305 atoms): 5.0 min on 16 vCPUs (AMD EPYC).", "The learned potential PET-MAD, finite-difference Hessian to precondition DFT's steps, 3 runs (50 atoms): 43 to 45 s each on 4 vCPUs (AMD EPYC), summing to 2.2 min.", "r²SCAN single point, 8 runs (50 atoms, 80 k-points): 25 s to 1.7 min each on 16 vCPUs, summing to 6.3 min.", "Together these used 3.2 vCPU-hours."]}}